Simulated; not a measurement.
{"formula": "SrLaPt2Ga2", "space_group": "P-3m1", "property": "plasma frequency and Fermi velocity", "method": {"name": "r²SCAN", "program": "The DFT code and BoltzTraP2 26.3.1", "known_error": "In our tests on 28 metals, its plasma frequencies missed the measured ones by 13% in the median and were mostly too high, most of all in the magnets Fe and FeSn, at 1.7 and 2.6 times the measured."}, "notes": ["BoltzTraP2 interpolated the bands from 415 irreducible k-points. The sums over the Fermi surface are at 300 K, without spin–orbit coupling. The plasma frequency is Drude's, unscreened. All electrons are taken to have one mean free path λ, which isn't calculated. Correlations that make electrons heavier are left out."], "values": {"plasma_frequency_eV": 4.62, "rms_fermi_velocity_1e5_m_per_s": 5.62, "resistivity_times_mean_free_path_1e-16_ohm_m2": 14.2, "lowest_plasma_frequency_eV": 3.51, "highest_plasma_frequency_eV": 5.08, "resistivity_times_mean_free_path_along_best_axis_1e-16_ohm_m2": 12.6, "resistivity_times_mean_free_path_along_worst_axis_1e-16_ohm_m2": 19.1}, "structure": {"cell": {"a": 4.394, "c": 8.439}, "sites": [["Sr", "1a", 0, 0, 0], ["La", "1b", 0, 0, 0.5], ["Pt", "2d", "1/3", "2/3", 0.2697], ["Ga", "2d", "1/3", "2/3", 0.7438]], "relaxed_in": "r²SCAN", "starting_structure": "a calculated one from the Alexandria database"}, "ground_state": {"method": "r²SCAN", "program": "dft", "energy_above_hull_meV_per_atom": 19, "magnetic_order": "none"}, "notes_on_the_results": {"notes": ["The plasma frequency is 5.08 eV in the ab plane and 3.51 along c, with a root mean square of 4.62. On their own k-mesh, these sums have 0.61 states per eV and atom at the Fermi level.", "The resistivity times λ is 12.6 × 10⁻¹⁶ Ω m² in the ab plane and 19.1 along c, with a harmonic mean of 14.2."]}, "run_times": {"this_property": ["r²SCAN single point with band energies, 2 runs (6 atoms, 375 k-points): 14 s (bands at 69 k-points) and 23 s (bands at 192 k-points) on 4 vCPUs (AMD EPYC).", "r²SCAN single point with band energies, 3 runs (6 atoms, 375 k-points): from 9 s (bands at 320 k-points) to 12 s (bands at 415 k-points) on 16 vCPUs (AMD EPYC), summing to 30 s.", "BoltzTraP2, band interpolation and Boltzmann transport, 3 runs (6 atoms, 5 bands): from 9 s (69 irreducible k-points) to 10 s (415 irreducible k-points) on 4 vCPUs (AMD EPYC), summing to 28 s.", "Together these used 12 vCPU-minutes."]}}